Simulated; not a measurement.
{"series": "Capture at the (+1/0) level of defects on a site of Zr in monoclinic ZrO₂", "what_changes": "the atom that is put in", "about": "These values are gathered from the members' own records, and the series may have further members that aren't given here. A pair of members is compared in the methods that have both. The methods disagree on it if two put it in opposite orders, each by more than any stated margin, and it's otherwise too close to tell if one is within that margin. Signs are counted likewise. A percentage is null where the mean size is within the margin. Agreement between methods doesn't show that they're right.", "quantities": [{"quantity": "the level above the valence band, in eV", "methods_and_checks": ["DFT, in supercells of 120 to 224 sites, with the screened hybrid HSE06, r²SCAN with 1/ε∞ of exact exchange (DD-r²SCAN), the middle-range hybrid HISS and plain r²SCAN. Each has its own band edges and its own curves, along the line between the two charges' minima. A small v is a vacancy. HSE06's levels passed their lab check, missing 55 measured ones, mostly in Si, Ge and GaN, by 0.13 eV on average (10% of the gap), while HISS's and r²SCAN's failed it. HSE06's differences within a host missed by 0.14 eV, nearly their own mean size, its only three in oxides were about 0.4 eV too shallow, and no gate oxide or silicon nitride was checked."], "members": [{"member": "Mg_Zr", "note": "Its own record has further notes. The search for starts, in HSE06 or r²SCAN, met a state well under its own lowest Mg_Zr(+1), at this charge or another, in which the host had rearranged further or another defect had formed. That state wasn't taken as a start.", "HSE06": 0.7, "DD-r²SCAN": 1.13, "HISS": 1.25}, {"member": "Al_Zr", "note": "Its own record has further notes. The search for starts, in HSE06 or r²SCAN, met a state well under its own lowest Al_Zr(+1), at this charge or another, in which the host had rearranged further or another defect had formed. That state wasn't taken as a start. The search for starts, in HSE06 or r²SCAN, met a state well under its own lowest Al_Zr(0), at this charge or another, in which the host had rearranged further or another defect had formed. That state wasn't taken as a start.", "HSE06": 0.58, "HISS": 1.05, "r²SCAN": 0.01}, {"member": "Sc_Zr", "note": "Its own record has further notes. The search for starts, in HSE06 or r²SCAN, met a state well under its own lowest Sc_Zr(+1), at this charge or another, in which the host had rearranged further or another defect had formed. That state wasn't taken as a start. The search for starts, in HSE06 or r²SCAN, met a state well under its own lowest Sc_Zr(0), at this charge or another, in which the host had rearranged further or another defect had formed. That state wasn't taken as a start.", "DD-r²SCAN": 0.85}, {"member": "Ti_Zr", "note": "Its own record has further notes. The search for starts, in HSE06 or r²SCAN, met a state well under its own lowest Ti_Zr(+1), at this charge or another, in which the host had rearranged further or another defect had formed. That state wasn't taken as a start.", "DD-r²SCAN": 0.85}, {"member": "V_Zr", "HSE06": 1.8, "HISS": 1.82, "r²SCAN": 1.52}, {"member": "Cr_Zr", "HSE06": 0.92, "DD-r²SCAN": 1.05, "r²SCAN": 0.65}, {"member": "Mn_Zr", "note": "Its own record has further notes.", "HSE06": 0.66, "DD-r²SCAN": 1.08, "HISS": 1.21, "r²SCAN": 0.02}, {"member": "Fe_Zr", "note": "Its own record has further notes.", "DD-r²SCAN": 1.18, "HISS": 1.33, "r²SCAN": 0.06}, {"member": "Co_Zr", "note": "Its own record has further notes. The search for starts, in HSE06 or r²SCAN, met a state well under its own lowest Co_Zr(+1), at this charge or another, in which the host had rearranged further or another defect had formed. That state wasn't taken as a start.", "HSE06": 0.56}, {"member": "Ni_Zr", "note": "Its own record has further notes. The search for starts, in HSE06 or r²SCAN, met a state well under its own lowest Ni_Zr(+1), at this charge or another, in which the host had rearranged further or another defect had formed. That state wasn't taken as a start.", "HSE06": 0.69, "HISS": 0.84}, {"member": "Cu_Zr", "note": "Its own record has further notes. The search for starts, in HSE06 or r²SCAN, met a state well under its own lowest Cu_Zr(+1), at this charge or another, in which the host had rearranged further or another defect had formed. That state wasn't taken as a start.", "DD-r²SCAN": 0.92, "HISS": 1.02}, {"member": "Ge_Zr", "note": "Its own record has further notes.", "HSE06": 0.62, "DD-r²SCAN": 1.03, "HISS": 1.09, "r²SCAN": 0.05}, {"member": "As_Zr", "note": "0 is never the stable charge. Its own record has further notes.", "DD-r²SCAN": 3.19, "HISS": 3.46}, {"member": "Sr_Zr", "note": "Its own record has further notes. Its +1 is a form that was reached from a neighbouring charge, 0.63 eV (12% of the gap) under the search's, and other members may have such a form uncounted. The search for starts, in HSE06 or r²SCAN, met a state well under its own lowest Sr_Zr(+1), at this charge or another, in which the host had rearranged further or another defect had formed. That state wasn't taken as a start.", "HSE06": 0.84, "HISS": 1.28}, {"member": "Nb_Zr", "HSE06": 3.82, "DD-r²SCAN": 4.13, "HISS": 4.19, "r²SCAN": 3.22}, {"member": "Mo_Zr", "HSE06": 2.68, "DD-r²SCAN": 2.9, "HISS": 2.94, "r²SCAN": 2.11}, {"member": "Tc_Zr", "r²SCAN": 1.48}, {"member": "Ru_Zr", "DD-r²SCAN": 2.28, "r²SCAN": 1.49}, {"member": "Rh_Zr", "HSE06": 1.03, "DD-r²SCAN": 1.35, "HISS": 1.22}, {"member": "Pd_Zr", "note": "Its own record has further notes.", "HSE06": 0.65, "HISS": 1.18, "r²SCAN": 0.02}, {"member": "Ag_Zr", "note": "0 is never the stable charge. Its own record has further notes. Its +1 is a form that was reached from a neighbouring charge, 1.31 eV (25% of the gap) under the search's, and other members may have such a form uncounted. The search for starts, in HSE06 or r²SCAN, met a state well under its own lowest Ag_Zr(+1), at this charge or another, in which the host had rearranged further or another defect had formed. That state wasn't taken as a start.", "HSE06": 1.7, "DD-r²SCAN": 1.82, "r²SCAN": 0.71}, {"member": "Cd_Zr", "note": "Its own record has further notes.", "HSE06": 0.66, "DD-r²SCAN": 1.08, "r²SCAN": 0.08}, {"member": "In_Zr", "note": "Its own record has further notes. The search for starts, in HSE06 or r²SCAN, met a state well under its own lowest In_Zr(+1), at this charge or another, in which the host had rearranged further or another defect had formed. That state wasn't taken as a start. The search for starts, in HSE06 or r²SCAN, met a state well under its own lowest In_Zr(0), at this charge or another, in which the host had rearranged further or another defect had formed. That state wasn't taken as a start.", "HSE06": 0.45, "DD-r²SCAN": 0.86, "HISS": 0.97}, {"member": "Sn_Zr", "note": "Its own record has further notes.", "DD-r²SCAN": 0.69}, {"member": "Sb_Zr", "note": "0 is never the stable charge.", "HSE06": 3.54, "DD-r²SCAN": 4.03, "HISS": 4.3, "r²SCAN": 2.77}, {"member": "Ba_Zr", "note": "Its own record has further notes. The search for starts, in HSE06 or r²SCAN, met a state well under its own lowest Ba_Zr(+1), at this charge or another, in which the host had rearranged further or another defect had formed. That state wasn't taken as a start.", "HISS": 1.21}, {"member": "La_Zr", "note": "Its own record has further notes. It's outside the gap in r²SCAN. The search for starts, in HSE06 or r²SCAN, met a state well under its own lowest La_Zr(+1), at this charge or another, in which the host had rearranged further or another defect had formed. That state wasn't taken as a start. The search for starts, in HSE06 or r²SCAN, met a state well under its own lowest La_Zr(0), at this charge or another, in which the host had rearranged further or another defect had formed. That state wasn't taken as a start.", "DD-r²SCAN": 0.75, "HISS": 0.79}, {"member": "Ta_Zr", "HSE06": 4.61, "DD-r²SCAN": 4.95, "HISS": 5.12, "r²SCAN": 3.87}, {"member": "W_Zr", "HSE06": 3.54, "DD-r²SCAN": 3.79, "HISS": 3.95, "r²SCAN": 2.87}, {"member": "Re_Zr", "note": "Its own record has further notes.", "HSE06": 2.96, "DD-r²SCAN": 3.22, "HISS": 3.32, "r²SCAN": 2.43}, {"member": "Os_Zr", "HSE06": 2.77, "DD-r²SCAN": 3.13, "HISS": 3.15, "r²SCAN": 2.2}, {"member": "Ir_Zr", "note": "Its own record has further notes.", "HSE06": 1.75, "DD-r²SCAN": 2.08, "HISS": 2.08}, {"member": "Pt_Zr", "HSE06": 0.89}, {"member": "Au_Zr", "note": "0 is never the stable charge. Its own record has further notes.", "HSE06": 1.71, "DD-r²SCAN": 1.82, "r²SCAN": 0.71}, {"member": "Pb_Zr", "note": "Its own record has further notes.", "HSE06": 0.34, "DD-r²SCAN": 0.68, "HISS": 0.79}, {"member": "Bi_Zr", "note": "0 is never the stable charge.", "HSE06": 2.11, "HISS": 2.7, "r²SCAN": 1.4}]}, {"quantity": "the mean of the two charges' relaxation energies, in eV", "methods_and_checks": ["DFT, in supercells of 120 to 224 sites, with the screened hybrid HSE06, r²SCAN with 1/ε∞ of exact exchange (DD-r²SCAN), the middle-range hybrid HISS and plain r²SCAN. Each has its own band edges and its own curves, along the line between the two charges' minima. A small v is a vacancy. These missed their lab check: 20 in HSE06, mostly in GaN, were too large by 0.17 eV on average (53% of their mean), as an offset and not a factor, though changes within a host were good to 28%."], "members": [{"member": "Mg_Zr", "note": "Its own record has further notes. HSE06's and DD-r²SCAN's rest on an extended curve.", "HSE06": 1.24, "DD-r²SCAN": 1.4, "HISS": 1.53}, {"member": "Al_Zr", "note": "Its own record has further notes. HSE06's, DD-r²SCAN's and r²SCAN's rest on an extended curve.", "HSE06": 1.1, "DD-r²SCAN": 1.21, "HISS": 1.34, "r²SCAN": 0.71}, {"member": "Sc_Zr", "note": "Its own record has further notes. HSE06's, DD-r²SCAN's and HISS's rest on an extended curve.", "HSE06": 1.12, "HISS": 1.4}, {"member": "Ti_Zr", "note": "Its own record has further notes. HSE06's, DD-r²SCAN's and HISS's rest on an extended curve.", "HISS": 1.49}, {"member": "V_Zr", "DD-r²SCAN": 1.18, "HISS": 1.28}, {"member": "Cr_Zr", "note": "r²SCAN's rests on an extended curve.", "HSE06": 1.19, "r²SCAN": 0.98}, {"member": "Mn_Zr", "note": "Its own record has further notes. HSE06's, DD-r²SCAN's and r²SCAN's rest on an extended curve.", "HSE06": 1.09, "DD-r²SCAN": 1.18}, {"member": "Fe_Zr", "note": "Its own record has further notes. HSE06's, DD-r²SCAN's and r²SCAN's rest on an extended curve. In HSE06 and DD-r²SCAN Fe_Zr(0) changes its electronic state on the way to the conduction band, probably as its remaining hole hops to the carrier's atom.", "HSE06": 1.21, "DD-r²SCAN": 1.31, "HISS": 1.45}, {"member": "Co_Zr", "note": "Its own record has further notes. HSE06's and DD-r²SCAN's rest on an extended curve.", "HSE06": 1.02, "DD-r²SCAN": 0.98}, {"member": "Ni_Zr", "note": "Its own record has further notes.", "HSE06": 1.13, "DD-r²SCAN": 1.13, "r²SCAN": 0.89}, {"member": "Cu_Zr", "note": "Its own record has further notes. HSE06's and DD-r²SCAN's rest on an extended curve. In HSE06 Cu_Zr(0) changes its electronic state on the way to the conduction band, probably as its remaining hole hops to the carrier's atom.", "DD-r²SCAN": 1.08, "HISS": 1.18}, {"member": "Ge_Zr", "note": "Its own record has further notes. HSE06's, DD-r²SCAN's and r²SCAN's rest on an extended curve.", "HSE06": 1.13, "DD-r²SCAN": 1.22, "HISS": 1.34}, {"member": "As_Zr", "note": "0 is never the stable charge. Its own record has further notes.", "HSE06": 2.04, "DD-r²SCAN": 2.19, "HISS": 2.38, "r²SCAN": 1.82}, {"member": "Sr_Zr", "note": "Its own record has further notes. Its +1 is a form that was reached from a neighbouring charge, 0.63 eV (12% of the gap) under the search's, and other members may have such a form uncounted. HSE06's, DD-r²SCAN's and r²SCAN's rest on an extended curve.", "HSE06": 1.35, "DD-r²SCAN": 1.39, "HISS": 1.53}, {"member": "Nb_Zr", "HSE06": 0.9}, {"member": "Mo_Zr", "HSE06": 1.02, "DD-r²SCAN": 1.05, "HISS": 1.12}, {"member": "Tc_Zr", "DD-r²SCAN": 1.47, "r²SCAN": 1.28}, {"member": "Ru_Zr", "HSE06": 0.83, "DD-r²SCAN": 0.85, "HISS": 0.92, "r²SCAN": 0.72}, {"member": "Rh_Zr", "HSE06": 0.83, "DD-r²SCAN": 0.85, "r²SCAN": 0.66}, {"member": "Pd_Zr", "note": "Its own record has further notes. HSE06's and r²SCAN's rest on an extended curve.", "HSE06": 1.01, "DD-r²SCAN": 1.07}, {"member": "Ag_Zr", "note": "0 is never the stable charge. Its own record has further notes. Its +1 is a form that was reached from a neighbouring charge, 1.31 eV (25% of the gap) under the search's, and other members may have such a form uncounted. HSE06's, DD-r²SCAN's, HISS's and r²SCAN's rest on an extended curve.", "DD-r²SCAN": 2.24}, {"member": "Cd_Zr", "note": "Its own record has further notes. HSE06's and r²SCAN's rest on an extended curve.", "HSE06": 1.18, "DD-r²SCAN": 1.24, "HISS": 1.41, "r²SCAN": 0.81}, {"member": "In_Zr", "note": "Its own record has further notes. HSE06's and DD-r²SCAN's rest on an extended curve.", "HSE06": 1.13, "DD-r²SCAN": 1.18, "HISS": 1.34}, {"member": "Sn_Zr", "note": "Its own record has further notes. HSE06's, DD-r²SCAN's and HISS's rest on an extended curve.", "HSE06": 1.1, "DD-r²SCAN": 1.24, "HISS": 1.37}, {"member": "Sb_Zr", "note": "0 is never the stable charge.", "HSE06": 1.44, "DD-r²SCAN": 1.53}, {"member": "Ba_Zr", "note": "Its own record has further notes. HSE06's, DD-r²SCAN's and r²SCAN's rest on an extended curve.", "HSE06": 1.28, "DD-r²SCAN": 1.35, "HISS": 1.44}, {"member": "La_Zr", "note": "Its own record has further notes. HSE06's, DD-r²SCAN's, HISS's and r²SCAN's rest on an extended curve.", "DD-r²SCAN": 1.25, "HISS": 1.36}, {"member": "Ta_Zr", "note": "HSE06's and r²SCAN's rest on an extended curve.", "DD-r²SCAN": 0.85}, {"member": "W_Zr", "HSE06": 0.97, "r²SCAN": 0.85}, {"member": "Re_Zr", "note": "Its own record has further notes.", "HSE06": 1.52, "HISS": 1.65, "r²SCAN": 1.37}, {"member": "Os_Zr", "HSE06": 0.84, "r²SCAN": 0.75}, {"member": "Ir_Zr", "note": "Its own record has further notes.", "HSE06": 0.85, "DD-r²SCAN": 0.88, "HISS": 0.94, "r²SCAN": 0.74}, {"member": "Pt_Zr", "note": "r²SCAN's rests on an extended curve.", "HISS": 1.13, "r²SCAN": 0.68}, {"member": "Au_Zr", "note": "0 is never the stable charge. Its own record has further notes. HSE06's, DD-r²SCAN's and HISS's rest on an extended curve. In r²SCAN the relaxation energy of Au_Zr(+1) is from a calculated point that the curves leave out, where the carrier has partly spread."}, {"member": "Pb_Zr", "note": "Its own record has further notes. HSE06's, DD-r²SCAN's and HISS's rest on an extended curve.", "DD-r²SCAN": 1.31, "HISS": 1.36}, {"member": "Bi_Zr", "note": "0 is never the stable charge.", "HSE06": 1.08, "DD-r²SCAN": 1.13, "HISS": 1.24, "r²SCAN": 0.94}]}, {"quantity": "the classical barrier to capturing an electron, in eV, where the level is in the gap and the curves give one under 2.5", "methods_and_checks": ["DFT, in supercells of 120 to 224 sites, with the screened hybrid HSE06, r²SCAN with 1/ε∞ of exact exchange (DD-r²SCAN), the middle-range hybrid HISS and plain r²SCAN. Each has its own band edges and its own curves, along the line between the two charges' minima. A small v is a vacancy. These missed their lab check: half of 16 in HSE06 were 0.12 to 2.3 eV where the measured activation energy is under 0.09, so a high one doesn't show that the real capture is slow."], "members": [{"member": "Mg_Zr", "note": "Its own record has further notes."}, {"member": "Al_Zr", "note": "Its own record has further notes. HSE06's is over 2.5."}, {"member": "Sc_Zr", "note": "Its own record has further notes. HSE06's is over 2.5."}, {"member": "Ti_Zr", "note": "Its own record has further notes. HSE06's is over 2.5."}, {"member": "V_Zr", "note": "HSE06's, DD-r²SCAN's, HISS's and r²SCAN's rest on an extended curve."}, {"member": "Cr_Zr", "note": "HSE06's and r²SCAN's rest on an extended curve."}, {"member": "Mn_Zr", "note": "Its own record has further notes. HSE06's is over 2.5."}, {"member": "Fe_Zr", "note": "Its own record has further notes. HSE06's, DD-r²SCAN's and r²SCAN's rest on an extended curve. In HSE06 and DD-r²SCAN Fe_Zr(0) changes its electronic state on the way to the conduction band, probably as its remaining hole hops to the carrier's atom."}, {"member": "Co_Zr", "note": "Its own record has further notes. HSE06's rests on an extended curve."}, {"member": "Ni_Zr", "note": "Its own record has further notes. HSE06's is over 2.5. r²SCAN's rests on an extended curve."}, {"member": "Cu_Zr", "note": "Its own record has further notes. HSE06's is over 2.5. In HSE06 Cu_Zr(0) changes its electronic state on the way to the conduction band, probably as its remaining hole hops to the carrier's atom."}, {"member": "Ge_Zr", "note": "Its own record has further notes."}, {"member": "As_Zr", "note": "0 is never the stable charge. Its own record has further notes. HSE06's, DD-r²SCAN's, HISS's and r²SCAN's rest on an extended curve.", "HSE06": 0.05, "DD-r²SCAN": 0.06, "HISS": 0.01, "r²SCAN": 0.01}, {"member": "Sr_Zr", "note": "Its own record has further notes. Its +1 is a form that was reached from a neighbouring charge, 0.63 eV (12% of the gap) under the search's, and other members may have such a form uncounted."}, {"member": "Nb_Zr", "note": "DD-r²SCAN's and r²SCAN's rest on an extended curve.", "HSE06": 0.09, "r²SCAN": 0.01}, {"member": "Mo_Zr", "note": "DD-r²SCAN's and r²SCAN's rest on an extended curve."}, {"member": "Tc_Zr", "note": "HSE06's, DD-r²SCAN's and HISS's rest on an extended curve."}, {"member": "Ru_Zr", "note": "HSE06's and r²SCAN's rest on an extended curve."}, {"member": "Rh_Zr", "note": "HSE06's is over 2.5."}, {"member": "Pd_Zr", "note": "Its own record has further notes. HSE06's is over 2.5."}, {"member": "Ag_Zr", "note": "0 is never the stable charge. Its own record has further notes. Its +1 is a form that was reached from a neighbouring charge, 1.31 eV (25% of the gap) under the search's, and other members may have such a form uncounted. HSE06's and r²SCAN's rest on an extended curve.", "HSE06": 0.0}, {"member": "Cd_Zr", "note": "Its own record has further notes."}, {"member": "In_Zr", "note": "Its own record has further notes. HSE06's is over 2.5."}, {"member": "Sn_Zr", "note": "Its own record has further notes. HSE06's is over 2.5."}, {"member": "Sb_Zr", "note": "0 is never the stable charge. HSE06's, DD-r²SCAN's, HISS's and r²SCAN's rest on an extended curve.", "HSE06": 0.03, "DD-r²SCAN": 0.08, "HISS": 0.0, "r²SCAN": 0.01}, {"member": "Ba_Zr", "note": "Its own record has further notes. DD-r²SCAN's and r²SCAN's rest on an extended curve."}, {"member": "La_Zr", "note": "Its own record has further notes. HSE06's and DD-r²SCAN's rest on an extended curve."}, {"member": "Ta_Zr", "note": "HSE06's, DD-r²SCAN's, HISS's and r²SCAN's rest on an extended curve.", "HSE06": 0.0, "DD-r²SCAN": 0.02, "HISS": 0.0, "r²SCAN": 0.03}, {"member": "W_Zr", "note": "DD-r²SCAN's, HISS's and r²SCAN's rest on an extended curve.", "r²SCAN": 0.06}, {"member": "Re_Zr", "note": "Its own record has further notes. HSE06's, DD-r²SCAN's and r²SCAN's rest on an extended curve.", "r²SCAN": 0.02}, {"member": "Os_Zr", "note": "HSE06's, DD-r²SCAN's, HISS's and r²SCAN's rest on an extended curve."}, {"member": "Ir_Zr", "note": "Its own record has further notes. HSE06's and r²SCAN's rest on an extended curve."}, {"member": "Pt_Zr", "note": "HSE06's is over 2.5."}, {"member": "Au_Zr", "note": "0 is never the stable charge. Its own record has further notes. HSE06's is 0.0 to 0.2, by where the extension begins. r²SCAN's rests on an extended curve.", "r²SCAN": 0.0}, {"member": "Pb_Zr", "note": "Its own record has further notes. HSE06's and DD-r²SCAN's rest on an extended curve."}, {"member": "Bi_Zr", "note": "0 is never the stable charge. HSE06's, DD-r²SCAN's and HISS's rest on an extended curve."}]}, {"quantity": "the classical barrier to capturing a hole, in eV, where the level is in the gap and the curves give one under 2.5", "methods_and_checks": ["DFT, in supercells of 120 to 224 sites, with the screened hybrid HSE06, r²SCAN with 1/ε∞ of exact exchange (DD-r²SCAN), the middle-range hybrid HISS and plain r²SCAN. Each has its own band edges and its own curves, along the line between the two charges' minima. A small v is a vacancy. These missed their lab check: half of 16 in HSE06 were 0.12 to 2.3 eV where the measured activation energy is under 0.09, so a high one doesn't show that the real capture is slow."], "members": [{"member": "Mg_Zr", "note": "Its own record has further notes. HSE06's, DD-r²SCAN's and HISS's rest on an extended curve.", "HSE06": 0.03, "DD-r²SCAN": 0.0, "HISS": 0.02}, {"member": "Al_Zr", "note": "Its own record has further notes. HSE06's, DD-r²SCAN's and r²SCAN's rest on an extended curve.", "HSE06": 0.06, "DD-r²SCAN": 0.01, "HISS": 0.01}, {"member": "Sc_Zr", "note": "Its own record has further notes. HSE06's, DD-r²SCAN's and HISS's rest on an extended curve.", "DD-r²SCAN": 0.02, "HISS": 0.04}, {"member": "Ti_Zr", "note": "Its own record has further notes. HSE06's, DD-r²SCAN's and HISS's rest on an extended curve.", "DD-r²SCAN": 0.03, "HISS": 0.05}, {"member": "V_Zr"}, {"member": "Cr_Zr", "note": "HISS's and r²SCAN's rest on an extended curve.", "HSE06": 0.01, "DD-r²SCAN": 0.0, "HISS": 0.02, "r²SCAN": 0.02}, {"member": "Mn_Zr", "note": "Its own record has further notes. HSE06's, DD-r²SCAN's and r²SCAN's rest on an extended curve.", "HSE06": 0.04, "DD-r²SCAN": 0.0, "HISS": 0.0}, {"member": "Fe_Zr", "note": "Its own record has further notes. HSE06's, DD-r²SCAN's and r²SCAN's rest on an extended curve.", "HSE06": 0.04, "DD-r²SCAN": 0.0, "HISS": 0.0}, {"member": "Co_Zr", "note": "Its own record has further notes. HSE06's and DD-r²SCAN's rest on an extended curve.", "HSE06": 0.04, "DD-r²SCAN": 0.0}, {"member": "Ni_Zr", "note": "Its own record has further notes. DD-r²SCAN's rests on an extended curve.", "HSE06": 0.04, "DD-r²SCAN": 0.01, "HISS": 0.03, "r²SCAN": 0.02}, {"member": "Cu_Zr", "note": "Its own record has further notes. HSE06's and DD-r²SCAN's rest on an extended curve.", "HSE06": 0.06, "DD-r²SCAN": 0.01, "HISS": 0.01}, {"member": "Ge_Zr", "note": "Its own record has further notes. HSE06's, DD-r²SCAN's and r²SCAN's rest on an extended curve.", "HSE06": 0.05, "DD-r²SCAN": 0.0, "HISS": 0.01}, {"member": "As_Zr", "note": "0 is never the stable charge. Its own record has further notes.", "r²SCAN": 0.02}, {"member": "Sr_Zr", "note": "Its own record has further notes. Its +1 is a form that was reached from a neighbouring charge, 0.63 eV (12% of the gap) under the search's, and other members may have such a form uncounted. HSE06's, DD-r²SCAN's and r²SCAN's rest on an extended curve.", "HSE06": 0.04, "DD-r²SCAN": 0.01, "HISS": 0.01}, {"member": "Nb_Zr", "note": "HSE06's is over 2.5."}, {"member": "Mo_Zr", "note": "HSE06's, DD-r²SCAN's, HISS's and r²SCAN's rest on an extended curve."}, {"member": "Tc_Zr", "note": "HSE06's, DD-r²SCAN's, HISS's and r²SCAN's rest on an extended curve.", "r²SCAN": 0.03}, {"member": "Ru_Zr"}, {"member": "Rh_Zr", "note": "r²SCAN's rests on an extended curve.", "HSE06": 0.03, "HISS": 0.05, "r²SCAN": 0.0}, {"member": "Pd_Zr", "note": "Its own record has further notes. HSE06's and r²SCAN's rest on an extended curve.", "HSE06": 0.03, "DD-r²SCAN": 0.0, "HISS": 0.0}, {"member": "Ag_Zr", "note": "0 is never the stable charge. Its own record has further notes. Its +1 is a form that was reached from a neighbouring charge, 1.31 eV (25% of the gap) under the search's, and other members may have such a form uncounted. HSE06's and r²SCAN's rest on an extended curve."}, {"member": "Cd_Zr", "note": "Its own record has further notes. HSE06's, DD-r²SCAN's, HISS's and r²SCAN's rest on an extended curve.", "HSE06": 0.05, "DD-r²SCAN": 0.0, "HISS": 0.01}, {"member": "In_Zr", "note": "Its own record has further notes. HSE06's, DD-r²SCAN's and HISS's rest on an extended curve.", "DD-r²SCAN": 0.02, "HISS": 0.03}, {"member": "Sn_Zr", "note": "Its own record has further notes. HSE06's, DD-r²SCAN's and HISS's rest on an extended curve.", "DD-r²SCAN": 0.05, "HISS": 0.06}, {"member": "Sb_Zr", "note": "0 is never the stable charge."}, {"member": "Ba_Zr", "note": "Its own record has further notes. HSE06's, DD-r²SCAN's and r²SCAN's rest on an extended curve.", "HSE06": 0.04, "DD-r²SCAN": 0.0, "HISS": 0.01}, {"member": "La_Zr", "note": "Its own record has further notes. HSE06's, DD-r²SCAN's and HISS's rest on an extended curve.", "DD-r²SCAN": 0.02, "HISS": 0.05}, {"member": "Ta_Zr", "note": "HSE06's is over 2.5."}, {"member": "W_Zr", "note": "HSE06's, DD-r²SCAN's, HISS's and r²SCAN's rest on an extended curve."}, {"member": "Re_Zr", "note": "Its own record has further notes. HSE06's is 0.5 to 0.8, by where the extension begins. r²SCAN's rests on an extended curve."}, {"member": "Os_Zr"}, {"member": "Ir_Zr", "note": "Its own record has further notes. HSE06's, DD-r²SCAN's and HISS's rest on an extended curve."}, {"member": "Pt_Zr", "note": "DD-r²SCAN's, HISS's and r²SCAN's rest on an extended curve.", "HSE06": 0.0, "DD-r²SCAN": 0.04, "HISS": 0.01, "r²SCAN": 0.03}, {"member": "Au_Zr", "note": "0 is never the stable charge. Its own record has further notes. r²SCAN's rests on an extended curve."}, {"member": "Pb_Zr", "note": "Its own record has further notes. HSE06's, DD-r²SCAN's and HISS's rest on an extended curve.", "DD-r²SCAN": 0.05, "HISS": 0.06}, {"member": "Bi_Zr", "note": "0 is never the stable charge.", "r²SCAN": 0.09}]}]}